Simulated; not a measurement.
{"formula": "NbRhGe", "space_group": "F-43m", "property": "effective masses", "method": {"name": "r²SCAN without spin–orbit coupling or phonons, as the bare bands' conductivity masses, averaged over each edge's carriers at 300 K", "program": "The DFT code and BoltzTraP2 26.3.1", "known_error": "We have no test on the edges of a gap that may lie between d levels, whose masses depend strongly on the functional."}, "notes": ["The distance to the next band is the least at one k-point, among the states within 0.1 eV of the edge.", "The remaining notes are on the crystal's structure and ground state.", "In an intermetallic compound, boride, carbide or silicide of a transition metal, the gap in r²SCAN can be too wide as well as too narrow."], "caution": "The crystal's structure or ground state is in some doubt; see the notes after the results.", "values": {"electron_mass_mₑ": 0.25, "electron_density_of_states_mass_mₑ": 0.6, "effective_density_of_conduction_states_at_300_K_per_cm3": 1.2e+19, "conduction_bottom_at": "X", "distance_to_the_next_conduction_band_eV": 0.61, "hole_mass_mₑ": 0.47, "hole_density_of_states_mass_mₑ": 1.8, "effective_density_of_valence_states_at_300_K_per_cm3": 6e+19, "valence_top_at": "W", "distance_to_the_next_valence_band_eV": 1.62}, "structure": {"cell": {"a": 5.94}, "sites": [["Nb", "4a", 0, 0, 0], ["Rh", "4c", 0.25, 0.25, 0.25], ["Ge", "4b", 0.5, 0.5, 0.5]], "relaxed_in": "r²SCAN", "starting_structure": "a guess, made by putting other elements into a known structure and scaling its cell"}, "ground_state": {"method": "r²SCAN", "program": "dft", "energy_above_hull_meV_per_atom": 7, "magnetic_order": "none"}, "notes_on_the_results": {"notes": ["The remaining notes are on the crystal's structure and ground state.", "The crystal lies 7 meV per atom above another structure of this formula, one from the Materials Project in space group Pnma."]}, "run_times": {"this_property": ["r²SCAN single point with band energies, 6 runs (3 atoms, 6×6×6 k-mesh): from 5 s (bands at 45 k-points) to 11 s (bands at 320 k-points) on 4 vCPUs (AMD EPYC), summing to 50 s.", "BoltzTraP2, band interpolation and Boltzmann transport (3 atoms, 4 bands, 683 irreducible k-points): 56 s on 4 vCPUs (AMD EPYC).", "Together these used 7.1 vCPU-minutes."]}}